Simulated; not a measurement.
{"formula": "C6H4FeN3O4S", "space_group": "P-1", "property": "electric field gradients and quadrupole couplings", "method": {"name": "r²SCAN+rVV10", "program": "dft", "known_error": "In our tests on 74 crystals, none a known magnet or with a U, 83 quadrupole couplings lay typically 10% from the measured ones, but small ones can be far off, and in four salts with nearly degenerate d orbitals Fe's Mössbauer splittings were mostly 1.6 to 3 times too large."}, "notes": ["The gradients are for atoms at rest. Vzz is the tensor's principal value of largest size. A coupling is the size of eQVzz/h, for the isotope's tabulated quadrupole moment Q (Stone, IAEA, INDC(NDS)-0833, 2021). A site's number counts its element's sites in the structure's order.", "The gradients are those of the magnetic state, whose order, uneven filling of the orbitals or slight distortion can give a site a gradient or an asymmetry that the structure's symmetry forbids. Where it makes a site's atoms differ, the largest is given. An NQR line leaves out the hyperfine field of that order, which would split it.", "Our tests had no ²H, and no ¹⁴N in a molecule. Where water or a CH₃, NH₃ or NH₄ group turns, a measured coupling is an average, and can be far smaller.", "The remaining notes are on the crystal's structure and ground state.", "Without a U, the gap in r²SCAN+rVV10 of a compound with moments on an open d shell can be several times too narrow.", "r²SCAN+rVV10 can choose the wrong magnetic order, or give one to a crystal that really has none."], "caution": "Some of these results are doubtful; see the notes after them.", "values": {"sites": {"Fe": {"Vzz_1e21_V_per_m2": -5.52, "asymmetry": 0.98}, "C1": {"Vzz_1e21_V_per_m2": 3.26, "asymmetry": 0.28}, "C2": {"Vzz_1e21_V_per_m2": 3.06, "asymmetry": 0.01}, "C3": {"Vzz_1e21_V_per_m2": -2.53, "asymmetry": 0.29}, "C4": {"Vzz_1e21_V_per_m2": 2.75, "asymmetry": 0.21}, "C5": {"Vzz_1e21_V_per_m2": -3.07, "asymmetry": 0.68}, "C6": {"Vzz_1e21_V_per_m2": 3.35, "asymmetry": 0.26}, "O1": {"Vzz_1e21_V_per_m2": 8.6, "asymmetry": 0.21, "isotope": "17O", "quadrupole_coupling_size_MHz": 5.32, "highest_NQR_line_MHz": 1.58}, "O2": {"Vzz_1e21_V_per_m2": -22.2, "asymmetry": 0.66, "isotope": "17O", "quadrupole_coupling_size_MHz": 13.7, "highest_NQR_line_MHz": 3.85}, "O3": {"Vzz_1e21_V_per_m2": -22.0, "asymmetry": 0.68, "isotope": "17O", "quadrupole_coupling_size_MHz": 13.6, "highest_NQR_line_MHz": 3.8}, "O4": {"Vzz_1e21_V_per_m2": 8.71, "asymmetry": 0.2, "isotope": "17O", "quadrupole_coupling_size_MHz": 5.39, "highest_NQR_line_MHz": 1.6}, "N1": {"Vzz_1e21_V_per_m2": -2.23, "asymmetry": 0.45, "Vzz_axis": "towards a neighbouring O", "isotope": "14N", "quadrupole_coupling_size_MHz": 1.1, "highest_NQR_line_MHz": 0.948}, "N2": {"Vzz_1e21_V_per_m2": -2.19, "asymmetry": 0.61, "Vzz_axis": "towards a neighbouring O", "isotope": "14N", "quadrupole_coupling_size_MHz": 1.08, "highest_NQR_line_MHz": 0.977}, "N3": {"Vzz_1e21_V_per_m2": -2.51, "asymmetry": 0.07, "Vzz_axis": "at 61° to its shortest bond (to O)", "isotope": "14N", "quadrupole_coupling_size_MHz": 1.24, "highest_NQR_line_MHz": 0.95}, "H1": {"Vzz_1e21_V_per_m2": 2.84, "asymmetry": 0.05, "isotope": "2H", "quadrupole_coupling_size_MHz": 0.196, "highest_NQR_line_MHz": 0.15}, "H2": {"Vzz_1e21_V_per_m2": 2.92, "asymmetry": 0.05, "isotope": "2H", "quadrupole_coupling_size_MHz": 0.202, "highest_NQR_line_MHz": 0.154}, "H3": {"Vzz_1e21_V_per_m2": 2.86, "asymmetry": 0.05, "isotope": "2H", "quadrupole_coupling_size_MHz": 0.197, "highest_NQR_line_MHz": 0.15}, "H4": {"Vzz_1e21_V_per_m2": 2.76, "asymmetry": 0.05, "isotope": "2H", "quadrupole_coupling_size_MHz": 0.191, "highest_NQR_line_MHz": 0.145}, "S": {"Vzz_1e21_V_per_m2": 14.1, "asymmetry": 0.45, "isotope": "33S", "quadrupole_coupling_size_MHz": 23.6, "highest_NQR_line_MHz": 12.2}}}, "structure": {"cell": {"a": 6.471, "b": 8.079, "c": 9.381, "alpha": 74.91, "beta": 72.03, "gamma": 78.02}, "sites": [["Fe", "2i", 0.0795, 0.1519, 0.471], ["C", "2i", 0.2475, 0.2967, 0.8864], ["C", "2i", 0.2645, 0.1262, 0.8757], ["C", "2i", 0.3439, 0.8879, 0.2312], ["C", "2i", 0.3556, 0.719, 0.2168], ["C", "2i", 0.4397, 0.37, 0.84], ["C", "2i", 0.4664, 0.0334, 0.8176], ["O", "2i", 0.1733, 0.5227, 0.5782], ["O", "2i", 0.2484, 0.6381, 0.8753], ["O", "2i", 0.3988, 0.3991, 0.1648], ["O", "2i", 0.4962, 0.2102, 0.4596], ["N", "2i", 0.083, 0.6638, 0.5601], ["N", "2i", 0.331, 0.1667, 0.4694], ["N", "2i", 0.4284, 0.5485, 0.8508], ["H", "2i", 0.0915, 0.3703, 0.9313], ["H", "2i", 0.1186, 0.064, 0.9117], ["H", "2i", 0.2107, 0.6558, 0.2506], ["H", "2i", 0.4764, 0.8998, 0.8116], ["S", "2i", 0.0807, 0.0047, 0.299]], "relaxed_in": "r²SCAN+rVV10", "starting_structure": "a measured one from the Crystallography Open Database"}, "ground_state": {"method": "r²SCAN+rVV10", "program": "dft", "energy_above_hull_meV_per_atom": 565, "magnetic_order": "antiferromagnetic"}, "notes_on_the_results": {"notes": ["By Löwdin's projections, N1's p orbital along the axis of Vzz holds 1.13 electrons, and the two across it 1.17 each on average; N2's p orbital along the axis of Vzz holds 1.13 electrons, and the two across it 1.17 each on average; N3's p orbital along the axis of Vzz holds 1.13 electrons, and the two across it 1.06 each on average. These counts move charge from anions to cations, so they compare only between sites with like neighbours, and to about 0.03 electron. In our tests an imbalance of under 0.2 electron followed the gradient poorly.", "Where the asymmetry is near 1, Vzz's sign and axis say little.", "The remaining notes are on the crystal's structure and ground state.", "Its volume ends 6% smaller than in the measured structure from which it began. The calculation leaves out thermal and zero-point expansion."]}, "run_times": {"this_property": ["r²SCAN+rVV10 single point with electric field gradients (38 atoms, 96 k-points, spin-polarised): 5.0 min on 16 vCPUs (AMD EPYC).", "r²SCAN+rVV10 single point (38 atoms, 96 k-points, spin-polarised): 5.0 min on 16 vCPUs (AMD EPYC).", "Together these used 2.6 vCPU-hours."]}}